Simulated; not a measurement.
{"title": "GaCl₃(g) → GaCl₂* + Cl*, at whichever two nearby dimer atoms give the lowest path (bare Ge and bare Ge) on Ge(001)-2×1", "sort": "dissociative adsorption", "process": "epitaxy on Ge from the vapour, or its doping, pretreatment or contamination", "equation": "GaCl₃(g) → GaCl₂* + Cl*", "surface": "Ge(001)-2×1: rows of dimers, eight to a cell. It is clean. The site is whichever two nearby dimer atoms give the lowest path (Ge and Ge), which are bare. In the equation, * marks a group on the surface.", "molecules": ["gallium trichloride"], "series": [{"series": "dissociative adsorption, as the reaction changes (crystal: Ge; face: (001)-2×1; cover of the other sites: none; at whichever two nearby dimer atoms give the lowest path (bare Ge and bare Ge))", "what_changes": "the reaction", "here": "GaCl₃(g) → GaCl₂* + Cl*"}, {"series": "dissociative adsorption, as the crystal changes (reaction: GaCl₃(g) → GaCl₂* + Cl*; face: (001)-2×1; cover of the other sites: none; site: whichever two nearby dimer atoms give the lowest path)", "what_changes": "the crystal", "here": "Ge, at whichever two nearby dimer atoms give the lowest path (bare Ge and bare Ge)"}], "method": {"slab": "The slab has 7 atomic layers, and was built at the bulk's r²SCAN+rVV10 lattice constants. Its lowest two layers are held, as is the underside's ending of H. The top's reconstruction and cover were chosen, and weren't tested against others. For this record DFT relaxed all but the 64 held atoms of the slab's 144 (Ge₁₁₂H₃₂), in a periodic cell of 16.00 by 16.00 Å at 90° (2.56 nm²) that is 27.5 Å high.", "dft": "Plane-wave PAW DFT in our DFT code, with a cutoff of 510 eV (around which the plane waves fade out), the single k-point (0.25, 0.25), Gaussian smearing of 0.02 eV and a dipole correction. Each gas is one molecule in a box, at the same cutoff. Structures were converged on r²SCAN+rVV10's own forces, to 0.03 eV/Å unless a doubt says otherwise, by our optimiser, in which a learned potential only chooses the next point. Each energy is then a single point with a search for lower electronic states, magnetic ones included. The values in HSE06-D3(BJ), rev-vdW-DF2 and RPBE are such single points on r²SCAN+rVV10's structures, and not those methods' own minima or saddles. RPBE has no dispersion term, so can put a state that dispersion binds, as it does a large adsorbed molecule, far too high.", "search": "Paths were searched with the potential PET-MAD (PET-MAD-S 1.6, learned from r²SCAN without spin), with D3(BJ) added. From 10 choices of reacting atoms it relaxed 112 poses with the bonds half made, tried to climb from 18 of them to saddles, and drove the bonds from 10 other starts, and found 14 paths, repeats included. The choices were of these sorts: the two halves go to the two atoms of one dimer; the two halves go to neighbouring atoms of two dimers in one row; the two halves go to facing atoms of two dimer rows; the two halves go to opposite ends of two neighbouring dimers. 3 of the lowest paths were then tried in DFT. The record gives one that runs downhill from the gas if there is one, and otherwise the lowest, preferring those without side reactions. Each saddle has a negative curvature in DFT, and was followed down on both sides. A lower path, or another reaction altogether, may exist. Any barrier between the gas and the path's start wasn't searched for in DFT.", "zero_point_terms": "They are harmonic, from the vibrations of 12 atoms at and around the reacting bonds, with all the others held. Each is for r²SCAN+rVV10's own states, and needn't suit a method whose value is between others. ", "warnings": "The optimiser's points go through the program's interface for dynamics, which can warn of a trajectory's energy whenever the search jumps to an unrelated structure. A real change of electronic state at a given structure shows against its single point, and is then listed as a doubt."}, "known_errors": ["This sort of step missed our check against measurements. Against 3 measured activation energies of hydrides' and HCl's sticking on Si(001) and Ge(001), with zero-point terms added and the lowest of our mechanisms for each, r²SCAN+rVV10 was off by 0.33 eV on average (98% of their mean size), and too low in each. On the same structures the error was 0.26 eV (77%) in HSE06-D3(BJ), 0.21 eV (62%) in rev-vdW-DF2, 0.19 eV (57%) in RPBE. An apparent activation energy of sticking is only a rough measure of the saddle's energy from the gas.", "In 94 random steps of this kind, a second search with two to four times the tries found a path more than 0.1 eV lower, or one with no barrier, in 6, where barriers averaged 1.0 eV. Six slower ones hadn't ended, and neither search can find a mechanism that wasn't among its routes.", "On our structures, mostly of non-metals, VASP's single points repeated 133 of r²SCAN+rVV10's barriers to 0.008 eV on average (1% of their mean size), and 159 reaction energies to 0.012 eV (1%). A finer k-mesh moved such values by under 0.01 eV on average (under 1%), and by 0.17 eV at most.", "Energies are electronic ones, extrapolated to no smearing, with no zero-point, thermal or entropy terms and no spin–orbit coupling. They hold for this slab and coverage, and the slab's size wasn't varied for this case."], "doubts": ["Some of these results are doubtful; see the notes after them."], "reacting_bonds": {"site_and_mechanism": "the two halves go to opposite ends of two neighbouring dimers", "bonds_to_form": ["Ga145–Ge16", "Cl146–Ge11"], "bonds_to_break": ["Ga145–Cl146"]}, "outcome": "One saddle was found on the path.", "values": [{"quantity": "barrier", "definition": "The energy of the saddle less that of the adsorbed complex. The path itself starts 0.53 eV above the latter, and no barrier between those two was calculated.", "eV": {"r²SCAN+rVV10": 0.54, "HSE06-D3(BJ)": 0.55, "rev-vdW-DF2": 0.46, "RPBE": 0.5}, "agreement": "The slab's 3 methods with dispersion span 0.09 eV, or 17% of r²SCAN+rVV10's value.", "zero_point_term_to_add_eV": {"r²SCAN+rVV10": 0.0}}, {"quantity": "saddle's energy from the gas", "definition": "The energy of the saddle less that of the reactants apart. It's negative where the saddle lies below the gas's level.", "eV": {"r²SCAN+rVV10": -1.72, "HSE06-D3(BJ)": -1.77, "rev-vdW-DF2": -1.52, "RPBE": -0.67}, "agreement": "The slab's 3 methods with dispersion agree on the sign, and span 0.25 eV, or 15% of r²SCAN+rVV10's value. RPBE, without dispersion, has the same sign as r²SCAN+rVV10.", "zero_point_term_to_add_eV": {"r²SCAN+rVV10": 0.02}}, {"quantity": "reverse barrier, with further reactions", "definition": "The energy of the saddle less that of the path's end. It isn't that of the equation as written, since other bonds have changed too (in the path's end, Ge12–Ga145, Ge15–Cl148 and Ge28–Ga145 formed, and Ga145–Cl148 parted).", "eV": {"r²SCAN+rVV10": 0.65, "HSE06-D3(BJ)": 0.7, "rev-vdW-DF2": 0.52, "RPBE": 0.55}, "agreement": "The slab's 3 methods with dispersion span 0.18 eV, or 28% of r²SCAN+rVV10's value.", "zero_point_term_to_add_eV": {"r²SCAN+rVV10": -0.01}}, {"quantity": "adsorption energy", "definition": "The energy of the adsorbed complex less that of the reactants apart. It's negative where the gas binds, before it reacts. Only places near the reacting sites were searched.", "eV": {"r²SCAN+rVV10": -2.26, "HSE06-D3(BJ)": -2.32, "rev-vdW-DF2": -1.98, "RPBE": -1.17}, "agreement": "The slab's 3 methods with dispersion agree on the sign, and span 0.34 eV, or 15% of r²SCAN+rVV10's value. RPBE, without dispersion, has the same sign as r²SCAN+rVV10.", "zero_point_term_to_add_eV": {"r²SCAN+rVV10": 0.03}}, {"quantity": "reaction energy, with further reactions", "definition": "The energy of the path's end less that of the reactants apart. It's negative where the step releases energy. The product is the minimum in which this path ends, and may not be the lowest. It isn't that of the equation as written, since other bonds have changed too (in the path's end, Ge12–Ga145, Ge15–Cl148 and Ge28–Ga145 formed, and Ga145–Cl148 parted).", "eV": {"r²SCAN+rVV10": -2.37, "HSE06-D3(BJ)": -2.48, "rev-vdW-DF2": -2.04, "RPBE": -1.23}, "agreement": "The slab's 3 methods with dispersion agree on the sign, and span 0.44 eV, or 19% of r²SCAN+rVV10's value. RPBE, without dispersion, has the same sign as r²SCAN+rVV10.", "zero_point_term_to_add_eV": {"r²SCAN+rVV10": 0.03}}, {"quantity": "reaction energy to the lowest product found", "definition": "The same equation's energy, to the lowest product of this equation alone that DFT met in its search for paths, relaxed again. This case's series take this value. In it Ge11 is bonded to Cl146, Ge27, Ge23 and Ge12; Ge12 is bonded to Ga145, Ge28, Ge24 and Ge11; Ga145 is bonded to Cl148, Cl147 and Ge12; Cl146 is bonded to Ge11. It's also held by Ge16–Cl147.", "eV": {"r²SCAN+rVV10": -2.07, "HSE06-D3(BJ)": -2.21, "rev-vdW-DF2": -1.86, "RPBE": -1.13}, "agreement": "The slab's 3 methods with dispersion agree on the sign, and span 0.35 eV, or 17% of r²SCAN+rVV10's value. RPBE, without dispersion, has the same sign as r²SCAN+rVV10."}], "rate_constants": {"about": "log₁₀ of rates in s⁻¹ over one saddle at one site, by harmonic transition-state theory. Each takes its method's energies, and r²SCAN+rVV10's quantum vibrations of the atoms that the zero-point terms cover, with those under 50 cm⁻¹ raised to that. The spread is that of the methods with dispersion. It isn't the whole error, since tunnelling, other paths, anharmonic motion and the other atoms' entropy are left out. None is given where a barrier is too low for the theory, or from a molecule that the method binds by under 3kT. They haven't been checked against measurements, and aren't rates of growth or etching.", "tables": [{"of": "From the adsorbed complex over the saddle. The molecule can desorb instead, so this doesn't rank gases by how readily they react. ", "rates": [{"celsius": 300, "log10_per_second": {"r²SCAN+rVV10": 7.6, "HSE06-D3(BJ)": 7.5, "rev-vdW-DF2": 8.3, "RPBE": 7.9}, "spread_in_decades": 0.8}, {"celsius": 400, "log10_per_second": {"r²SCAN+rVV10": 8.3, "HSE06-D3(BJ)": 8.2, "rev-vdW-DF2": 8.9, "RPBE": 8.6}, "spread_in_decades": 0.7}, {"celsius": 500, "log10_per_second": {"r²SCAN+rVV10": 8.8, "HSE06-D3(BJ)": 8.7, "rev-vdW-DF2": 9.3, "RPBE": 9.1}, "spread_in_decades": 0.6}]}]}, "states": {"about": "All of these are r²SCAN+rVV10's, unless a key names another method. An atom's number is its place in the cell, and a bonded neighbour is any atom within about 1.3 times the sum of the covalent radii, which at a saddle can be a mere contact. Energies count from the surface before the step, with any arriving gas far away. An imaginary wavenumber is from DFT's curvature along a direction that the optimiser's model gave, so its size is a lower limit. Bader's charges are left out where their basins were doubtful, and on a slab with covalent bonds between like atoms, where their signs can mislead. Löwdin's are on another scale, and are too positive by the electrons that their orbitals miss, as their mean shows. A slab's gap and edges are those of the whole thin slab at its k-points, surface states and underside included, so they aren't the material's own. Those points omit Γ, so they can overstate even the slab's gap, and serve only to compare states. Where a molecule has no bound empty level, its LUMO is a state of its box. The dipole is the whole cell's, and is positive where its positive end is on top.", "in_order": [{"state": "the surface before the step", "is": "a minimum", "bonded_neighbours_Å": {"Ge11": "Ge27 2.44, Ge23 2.44, Ge12 2.53", "Ge16": "Ge32 2.44, Ge28 2.44, Ge15 2.53"}, "loewdin_charges_e": {"Ge11": 0.2, "Ge16": 0.2, "mean of all atoms": 0.03}, "gap_eV": {"r²SCAN+rVV10": 0.72, "HSE06-D3(BJ)": 1.07}, "band_edges_from_the_vacuum_eV": {"r²SCAN+rVV10": {"highest_filled": -5.14, "lowest_empty": -4.41}, "HSE06-D3(BJ)": {"highest_filled": -5.23, "lowest_empty": -4.15}}, "dipole_e_Å": -0.1}, {"state": "the arriving gas", "is": "a molecule of GaCl₃", "lengths_Å": {"Ga145–Cl146": 2.1}, "bonded_neighbours_Å": {"Ga145": "Cl146 2.10, Cl147 2.10, Cl148 2.10", "Cl146": "Ga145 2.10"}, "loewdin_charges_e": {"Ga145": 0.85, "Cl146": -0.21, "mean of all atoms": 0.05}, "homo_lumo_gap_eV": {"r²SCAN+rVV10": 5.66, "HSE06-D3(BJ)": 6.6}}, {"state": "the adsorbed complex", "is": "a minimum off the path, the lowest that was found with the gas whole, which may lie at another site", "energy_eV": -2.26, "lengths_Å": {"Ga145–Cl146": 2.13, "Ga145–Ge15": 2.41, "Cl148–Ge16": 2.42}, "bonded_neighbours_Å": {"Ge15": "Ga145 2.41, Ge31 2.43, Ge27 2.44, Ge16 2.49", "Ge16": "Cl148 2.42, Ge32 2.46, Ge28 2.48, Ge15 2.49", "Ga145": "Cl146 2.13, Cl147 2.37, Cl148 2.44, Ge15 2.41", "Cl146": "Ga145 2.13", "Cl148": "Ge16 2.42, Ga145 2.44"}, "loewdin_charges_e": {"Ge15": -0.06, "Ge16": 0.25, "Ga145": 0.53, "Cl146": -0.23, "Cl148": -0.17, "mean of all atoms": 0.03}, "gap_eV": {"r²SCAN+rVV10": 0.78, "HSE06-D3(BJ)": 1.13}, "dipole_e_Å": -0.5, "other_bonds_since_the_reactants": "Ge3–Cl147, Ge15–Ga145 and Ge16–Cl148 formed"}, {"state": "the path's start", "is": "a minimum", "energy_eV": -1.72, "lengths_Å": {"Ga145–Ge16": 2.53, "Cl146–Ge11": 2.4, "Ga145–Cl146": 2.52}, "other_bonds_since_the_reactants": "Ge15–Cl148 formed"}, {"state": "the saddle", "is": "a saddle", "energy_eV": -1.72, "lengths_Å": {"Ga145–Ge16": 2.54, "Cl146–Ge11": 2.38, "Ga145–Cl146": 2.55}, "angles_deg": {"Cl146–Ga145–Ge16": 121, "Ga145–Cl146–Ge11": 100}, "imaginary_wavenumber_per_cm": 13, "bonded_neighbours_Å": {"Ge11": "Cl146 2.38, Ge27 2.46, Ge23 2.51, Ge12 2.53", "Ge16": "Ge28 2.45, Ge15 2.49, Ge32 2.56, Ga145 2.54", "Ga145": "Cl147 2.14, Cl148 2.51, Cl146 2.55, Ge16 2.54", "Cl146": "Ge11 2.38, Ga145 2.55"}, "loewdin_charges_e": {"Ge11": 0.25, "Ge16": -0.03, "Ga145": 0.47, "Cl146": -0.18, "mean of all atoms": 0.03}, "gap_eV": {"r²SCAN+rVV10": 0.79, "HSE06-D3(BJ)": 1.15}, "dipole_e_Å": -0.57, "other_bonds_since_the_reactants": "Ge15–Cl148 formed"}, {"state": "the path's end", "is": "a minimum", "energy_eV": -2.37, "lengths_Å": {"Ga145–Ge16": 2.51, "Cl146–Ge11": 2.19, "Ga145–Cl146": 4.62}, "bonded_neighbours_Å": {"Ge11": "Cl146 2.19, Ge27 2.44, Ge23 2.46, Ge12 2.51", "Ge16": "Ge28 2.48, Ge15 2.51, Ge32 2.52, Ga145 2.51", "Ga145": "Cl147 2.18, Ge12 2.49, Ge16 2.51, Ge28 2.97", "Cl146": "Ge11 2.19"}, "loewdin_charges_e": {"Ge11": 0.32, "Ge16": -0.04, "Ga145": 0.34, "Cl146": -0.26, "mean of all atoms": 0.03}, "gap_eV": {"r²SCAN+rVV10": 0.81, "HSE06-D3(BJ)": 1.16}, "dipole_e_Å": -0.54, "other_bonds_since_the_reactants": "Ge12–Ga145, Ge15–Cl148 and Ge28–Ga145 formed, and Ga145–Cl148 parted"}]}, "structures": {"about": "Positions in Å of the reacting groups and the atoms that hold them, with the vacuum along +z. The slab is periodic in its plane, so two bonded atoms may be printed a cell apart. The minima and saddles are r²SCAN+rVV10's.", "the path's start": "Ge11 9.08 8.07 15.22; Ge12 11.58 8.04 15.66; Ge15 8.78 12.05 15.00; Ge16 11.25 11.82 15.28; Ge23 8.13 5.95 14.25; Ge27 8.07 9.95 13.99; Ge28 11.90 9.84 13.99; Ge32 11.88 14.07 14.24; Ga145 10.39 10.87 17.46; Cl146 8.77 8.95 17.43; Cl147 10.90 10.86 19.54; Cl148 8.33 12.26 17.29", "the saddle": "Ge11 9.06 8.06 15.22; Ge12 11.55 8.05 15.66; Ge15 8.78 12.04 15.01; Ge16 11.25 11.82 15.27; Ge23 8.12 5.94 14.25; Ge27 8.07 9.95 13.98; Ge28 11.90 9.84 13.98; Ge32 11.88 14.08 14.25; Ga145 10.41 10.81 17.44; Cl146 8.72 8.90 17.42; Cl147 10.89 10.77 19.53; Cl148 8.34 12.23 17.29", "the path's end": "Ge11 8.70 7.99 15.23; Ge12 11.21 8.14 15.36; Ge15 8.81 11.96 15.27; Ge16 11.32 11.90 15.34; Ge23 8.12 5.88 14.11; Ge27 8.04 10.00 14.02; Ge28 11.83 10.00 13.83; Ge32 11.92 14.07 14.21; Ga145 12.05 9.99 16.80; Cl146 7.89 8.02 17.26; Cl147 14.14 9.86 17.41; Cl148 8.00 12.00 17.30"}, "notes_on_the_results": {"doubts": ["The path's start lies 0.53 eV above the adsorbed complex. No path up to it was converged, so a higher saddle may lie there. Or a much easier way may start from that complex.", "By the path's end, Ge12–Ga145, Ge15–Cl148 and Ge28–Ga145 formed, and Ga145–Cl148 parted too. The equation doesn't show that, and the energies include it.", "One of the potential's lowest adsorbed complexes reacted as DFT relaxed it, by this step or another, so there may be a way with no barrier, or a deeper well before the saddle."]}, "run_times": ["relaxations with the learned potential PET-MAD and D3(BJ) (144 atoms): 27 s on 8 vCPUs (AMD EPYC).", "r²SCAN+rVV10 relaxation in our DFT code, with the learned potential PET-MAD choosing the steps, 10 runs (144 to 148 atoms): 70 to 903 s each on 16 vCPUs (AMD EPYC, Intel Xeon).", "r²SCAN+rVV10 single point in our DFT code, with a search for lower electronic states, 18 runs (144 to 148 atoms): 153 to 1,053 s each on 16 vCPUs (AMD EPYC, AMD EPYC 9755, Intel Xeon).", "search for the step's paths with the learned potential PET-MAD and D3(BJ) (148 atoms): 4,633 s on 16 vCPUs (AMD EPYC).", "r²SCAN+rVV10 relaxation of a molecule in our DFT code, with the learned potential PET-MAD choosing the steps (4 atoms): 15 s on 8 vCPUs (AMD EPYC).", "r²SCAN+rVV10 single point of a molecule in our DFT code, with a search for lower electronic states (4 atoms): 17 s on 8 vCPUs (AMD EPYC).", "r²SCAN+rVV10 search for saddles and their ends in our DFT code, with the learned potential PET-MAD choosing the steps, 2 runs (148 atoms): 5,343 to 7,676 s each on 16 vCPUs (AMD EPYC, Intel Xeon).", "search for the lowest product with the learned potential PET-MAD and D3(BJ) (148 atoms): 490 s on 16 vCPUs (AMD EPYC).", "rev-vdW-DF2 single point in our DFT code, with a search for lower electronic states, 2 runs (144 to 148 atoms): 159 to 170 s each on 16 vCPUs (AMD EPYC).", "RPBE single point in our DFT code, with a search for lower electronic states, 2 runs (144 to 148 atoms): 130 to 138 s each on 16 vCPUs (AMD EPYC).", "HSE06-D3(BJ) single point in our DFT code, with a search for lower electronic states (148 atoms): 49 s on one H100.", "rev-vdW-DF2 single point of a molecule in our DFT code, with a search for lower electronic states (4 atoms): 13 s on 8 vCPUs (AMD EPYC).", "RPBE single point of a molecule in our DFT code, with a search for lower electronic states (4 atoms): 8 s on 8 vCPUs (AMD EPYC).", "HSE06-D3(BJ) single point of a molecule in our DFT code, with a search for lower electronic states (4 atoms): 15 s on 8 vCPUs (AMD EPYC).", "HSE06-D3(BJ) single point in our DFT code, with a search for lower electronic states (144 atoms): 44 s on one H200.", "rev-vdW-DF2 single points on 3 structures in our DFT code, with a search for lower electronic states (148 atoms): 479 s on 16 vCPUs (AMD EPYC).", "RPBE single points on 3 structures in our DFT code, with a search for lower electronic states (148 atoms): 1,655 s on 16 vCPUs (Intel Xeon).", "a run of our DFT code that needed more memory (148 atoms): 677 s on 16 vCPUs (AMD EPYC).", "HSE06-D3(BJ) single points on 3 structures in our DFT code, with a search for lower electronic states (148 atoms): 4,870 s on 32 vCPUs (Intel Xeon).", "r²SCAN+rVV10 force constants by finite differences in our DFT code, 7 runs (144 to 148 atoms): 1,679 to 6,312 s each on 16 vCPUs (AMD EPYC, AMD EPYC 9755, Intel Xeon).", "r²SCAN+rVV10 force constants by finite differences in our DFT code (4 atoms): 50 s on 8 vCPUs (AMD EPYC).", "rev-vdW-DF2 single points on 4 structures in our DFT code, with a search for lower electronic states (148 atoms): 1,540 s on 16 vCPUs (Intel Xeon).", "RPBE single points on 4 structures in our DFT code, with a search for lower electronic states (148 atoms): 659 s on 16 vCPUs (AMD EPYC).", "HSE06-D3(BJ) single points on 4 structures in our DFT code, with a search for lower electronic states (148 atoms): 169 s on one H100."]}